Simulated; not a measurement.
{"formula": "MgNi3C", "space_group": "Pm-3m", "property": "sound speeds, the Debye temperature, and rough estimates of the thermal conductivity", "method": {"name": "Christoffel's equation for sound, starting from the crystal as relaxed in revTPSS", "program": "VASP 6.6.1", "run_in": "revTPSS", "by_quantity": ["Debye temperature, longitudinal speed of sound, transverse speed of sound: revTPSS, from the elastic constants"], "in_general": "The elastic constants, from strained cells in the ground state's own method, give the speeds and the Debye temperature. Cahill's model gives the conductivity of a glass, and Slack's formula a rough one for the crystal, with no scattering calculated and the anharmonicity guessed from Poisson's ratio. In our test on 51 measured crystals, with r²SCAN's elastic constants, Slack's was typically off by a factor of 2.6, either way. The ground state's own program gives the stresses. Our own scripts fit the elastic constants to them, and apply the published formulas."}, "values": {"longitudinal_sound_speed_of_a_polycrystal_in_km/s": 6.51, "shear_sound_speed_of_a_polycrystal_in_km/s": 3.12, "Debye_mean_of_the_sound_speeds_in_km/s": 3.41, "highest_sound_speed_in_any_direction_in_km/s": 7.35, "lowest_sound_speed_in_any_direction_in_km/s": 2.48, "acoustic_impedance_of_a_polycrystal_in_MRayl": 42.6, "Debye_temperature_from_the_elastic_constants_in_K": 460, "least_lattice_thermal_conductivity_at_300_K_by_Cahill's_model_in_W/(m_K)": 1.2, "lattice_thermal_conductivity_at_300_K_by_Slack's_formula_in_W/(m_K)": null}, "structure": {"cell": {"a": 3.776}, "sites": [["Mg", "1a", 0, 0, 0], ["Ni", "3c", 0, 0.5, 0.5], ["C", "1b", 0.5, 0.5, 0.5]], "relaxed_in": "revTPSS", "starting_structure": "a calculated one from the Materials Project"}, "notes_on_the_results": {"notes": ["Sound, from the elastic constants by VASP's revTPSS: in a polycrystal 6.51 km/s lengthwise and 3.12 in shear, from a bulk modulus of 192 GPa, a shear modulus of 63.8 GPa and a density of 6.55 g/cm³. Its acoustic impedance is 42.6 MRayl.", "The three waves' speeds in km/s are 7.35, 2.48 and 2.48 along a. Over all directions they range from 2.48 to 7.35.", "Debye temperature: 460 K, from a mean speed of 3.41 km/s, which is over the single crystal's directions and weights the slowest waves most.", "Cahill's model gives 1.20 W/(m K) at 300 K for the conductivity that its lattice would have as a glass, which is roughly the least that it could have.", "In revTPSS it is a metal, whose electrons carry and scatter heat, so Slack's estimate is left out."]}, "run_times": {"this_calculation": ["The learned potential PET-OMat, finite-difference Hessian to precondition DFT's relaxation, 2 runs (5 atoms): 1 s each on 4 vCPUs (Intel Xeon).", "VASP, revTPSS relaxation in a fixed cell for the elastic constants, 2 runs (5 atoms, 18×18×18 k-mesh, spin-polarised, 1 step): 15 min each on 32 vCPUs.", "Together these used 16 vCPU-hours."]}}